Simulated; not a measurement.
{"formula": "Cs2SO4", "space_group": "Pnma", "property": "point defect", "of": {"defect": "Ca on Cs's site", "site": ["Cs", "4c", 0.3264, 0.25, 0.9086]}, "method": {"name": "HSE06 supercell at one k-point, with the atoms held where r²SCAN left them after a search in PBEsol, and corrected for its size", "program": "VASP 6.6.1, with our DFT code for the band gap and the permittivities, and pydefect 0.10.1 for the correction"}, "notes": ["Only the nearest neighbours are listed, so longer bonds may be left out.", "The remaining notes are on the crystal's structure and ground state.", "The gap in r²SCAN is typically 20 to 30% too narrow, by our tests."], "caution": "Some of these results are doubtful; see the notes after them.", "values": {"host_band_gap_eV": 7.02, "stable_charges": [1, 0], "further_charges_may_be_stable": true, "transition_levels": [{"charges": "+1/0", "above_valence_band_eV": null, "below_conduction_band_eV": null}]}, "structure": {"cell": {"a": 8.279, "b": 6.259, "c": 10.962}, "sites": [["Cs", "4c", 0.0121, 0.25, 0.1982], ["Cs", "4c", 0.3264, 0.25, 0.9086], ["S", "4c", 0.2587, 0.25, 0.5828], ["O", "4c", 0.2026, 0.25, 0.4536], ["O", "4c", 0.4376, 0.25, 0.5881], ["O", "8d", 0.1949, 0.056, 0.6448]], "relaxed_in": "r²SCAN", "starting_structure": "a measured one from the Crystallography Open Database"}, "ground_state": {"method": "r²SCAN", "program": "our DFT code", "energy_above_hull_meV_per_atom": 0, "magnetic_order": "none"}, "notes_on_the_results": {"notes": ["Charges from +1 to −1 were calculated, in a supercell of 56 atoms whose images lie 10.4 Å apart. There, at one mean-value k-point, away from Γ, VASP relaxed 13 defect structures with PBEsol, and then, with r²SCAN, the best at each charge that the defect held. A relaxation stops, often at its first step in the second functional, once it is predicted to gain under 4 meV more in the first or 8 meV in the second, and that gain is counted. One that runs out of steps may have up to 50 meV left. The size correction (after Kumagai and Oba) uses a static permittivity of 6.4 to 7.0 by axis. Of two sites it is on the one that is lowest at a charge of +1, by 0.06 eV in PBEsol. Its other charges were started only there, and on another site its levels may differ.", "VASP then ran HSE06 on two of the defect's structures and on the perfect cell, with the atoms held. Those are the states that were stable in r²SCAN or might become so, and the hybrid hasn't tested any other charge. The valence-band top is the perfect cell's highest level, moved by r²SCAN's step from its k-point to the true top, and the gap of 7.0 eV is HSE06's by our DFT code.", "As the Fermi level rises through the gap, the defect's charge goes from +1 to 0. (+1/0) isn't settled: at a charge of 0, the study in r²SCAN, with self-interaction taken out, traps its electron, and the hybrid binds it less than that study does, and by under 0.6 eV if at all, on a structure from that study. It isn't known whether the defect can turn negative.", "Counting from the valence-band top, the study from r²SCAN's energies, in the same gap, has (+1/0) at 5.22 eV. That study's energy at a charge of 0 isn't plain r²SCAN's, whose self-interaction tends to spread a carrier. The trapped electron's energy is taken from its orbital, as calculated in the same structure without that carrier.", "At a charge of +1, it has 7 O at 2.28 to 3.71 Å and 4 S at 3.05 to 3.69 Å, where Cs had 11 O at 3.18 to 3.63 Å and 4 S at 3.58 to 3.73 Å (of which 4 O are now 3.53 to 4.15 Å away), and lies 0.8 Å off the site, and 3 O atoms have moved 1.3 to 1.7 Å towards the defect's site.", "With self-interaction taken out, the study in r²SCAN traps an electron 1.80 eV from the conduction-band bottom, at a charge of 0. Methods can differ by half an eV or more on such a carrier, even on one structure.", "These further numbers aren't settled. A state at a charge of 0 isn't counted, since a carrier is bound less than in r²SCAN with its self-interaction taken out. If it is counted, then by HSE06's own states, at +1 and 0, (+1/0) lies 0.13 eV below the conduction-band bottom.", "No starting structure put a second electron into the first one's distortion, so a state with two may lie lower than any here, which would deepen its level or add one.", "HSE06 often makes so wide a gap too narrow, by a few tenths of an eV or, in the widest, by over 2 eV, so levels may lie further from one edge or both than is given, and one just inside the true gap may be missed.", "The remaining notes are on the crystal's structure and ground state.", "Learned potentials relaxed some other structures of this formula and put them higher, and DFT didn't calculate them, so one may still be lower."], "on_the_method": {"known_error": "Twenty donors' levels were 0.13 eV from measured ones on average, but the eight deeper than 0.1 eV were 0.3 off and the worst 1.2."}}, "run_times": {"this_property": ["Our DFT code, r²SCAN single point (28 atoms, 24 k-points): 21 s on 4 vCPUs (Intel Xeon).", "Our DFT code, HSE06 single point with band energies (28 atoms, 12 k-points, bands at 1 k-point): 99 s on 16 vCPUs (Intel Xeon).", "Our DFT code, r²SCAN single point with band energies (28 atoms, 54 k-points, bands at 4 k-points): 9 s on 16 vCPUs (AMD EPYC).", "Our DFT code, r²SCAN DFPT Γ-point phonons, permittivity and Born charges with their ground state (28 atoms, 24 k-points, further k-points of its own for the field's response): 76 s on 16 vCPUs (AMD EPYC).", "pydefect, finite-size charge corrections, 20 runs: 2 to 3 s each on 4 vCPUs, summing to 53 s.", "Its runs, timed or not, include those on the perfect crystal, and the semilocal search for the defect's structures."]}}